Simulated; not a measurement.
{"formula": "Sr3In2Ga2", "space_group": "C2/m", "property": "relaxed structure and formation energy", "method": {"name": "r²SCAN", "program": "dft", "known_error": "On alloys and other crystals with few anions or none in our tests, it missed measured formation enthalpies by 0.05 eV per atom and volumes by 1.5% on average. Its competing phases and elements may have used any of our builds. Put on one zero, their energies agreed within 0.13 meV per atom in nine of ten, but about one magnetic run in fifty ended in another state."}, "notes": ["A learned potential took the relaxation's first steps, and DFT finished it. No distortion of lower symmetry was looked for, except any that an order of spins or orbitals brings, so the crystal may be unstable against one.", "The hull is built from a list of measured and predicted phases of these elements, in the same method. Most of those were relaxed by a learned potential and then loosely by DFT, which in a few left the potential's cell as it was.", "The states at the Fermi level are averaged over about 0.1 eV.", "A label such as Sr1 counts that element's sites, in the structure's order.", "The formation energy is relative to fcc Sr (ferromagnetic in r²SCAN, unlike the real metal; the moments lower that metal by about 8 meV per Sr atom), tetragonal In and α-Ga.", "Our list of phases has no other structure of this formula, so none was compared."], "values": {"formation_energy_eV_per_atom": -0.563, "energy_above_hull_meV_per_atom": 18, "cohesive_energy_eV_per_atom": 2.83, "band_gap_eV": 0.0, "states_at_fermi_level_per_eV_per_atom": 0.36, "unenhanced_sommerfeld_coefficient_mJ_per_K2_per_mol_of_atoms": 0.85, "density_g_per_cm3": 4.82, "volume_Å3_per_atom": 31.07, "magnetic_order": "none", "dimensions_of_bonding": 3, "is_polar": false, "nearest_neighbours_Å": {"Ga–Ga": 2.51, "In–Ga": 2.79, "Sr–Ga": 3.32}, "neighbours": {"Sr1": "6 Ga (4 at 3.51 and 2 at 3.52 Å), 4 In at 3.61 Å and 6 Sr (4 at 4.32 and 2 at 4.33 Å)", "Sr2": "3 Ga (2 at 3.32 and 1 at 3.33 Å), 5 In (3 at 3.48 and 2 at 3.49 Å) and 7 Sr at 4.16 to 4.40 Å", "In": "1 Ga at 2.79 Å, 1 In at 3.22 Å and 7 Sr (3 at 3.48, 2 at 3.49 and 2 at 3.61 Å)", "Ga": "2 Ga at 2.51 Å (119° apart), 1 In at 2.79 Å and 6 Sr at 3.32 to 3.52 Å"}, "lowest_mixture_of_other_formulas": [{"formula": "SrIn", "space_group": "Fdd2", "share_of_atoms": 0.571, "formation_energy_eV_per_atom": -0.564, "structure_is_from": "the Materials Project"}, {"formula": "SrGa2", "space_group": "P6/mmm", "share_of_atoms": 0.429, "formation_energy_eV_per_atom": -0.602, "structure_is_from": "the Materials Project"}], "energy_above_that_mixture_meV_per_atom": 18}, "structure": {"cell": {"a": 12.406, "b": 4.335, "c": 8.949, "beta": 115.31}, "sites": [["Sr", "2a", 0, 0, 0], ["Sr", "4i", 0.1939, 0, 0.6525], ["In", "4i", 0.4782, 0, 0.6651], ["Ga", "4i", 0.3003, 0, 0.0627]], "relaxed_in": "r²SCAN", "before_relaxation": {"source": "a calculated one from the Alexandria database", "space_group": "C2/m", "cell": {"a": 12.488, "b": 4.349, "c": 9.01, "beta": 115.1}, "sites": [["Sr", "2a", 0, 0, 0], ["Sr", "4i", 0.195, 0, 0.654], ["In", "4i", 0.4761, 0, 0.6638], ["Ga", "4i", 0.3021, 0, 0.0631]]}}, "notes_on_the_results": {"notes": ["No moments survive from a start with parallel spins."]}, "run_times": {"relaxation_and_ground_state": ["The learned potential PET-MAD, first guess at the structure, which DFT may not use (7 atoms): 14 s on 4 vCPUs (Intel Xeon).", "r²SCAN single point, 3 runs (7 atoms): from 12 s (144 k-points, light settings) to 18 s (144 k-points, spin-polarised, light settings) on 4 vCPUs (AMD EPYC), summing to 45 s.", "r²SCAN single point (7 atoms, 450 k-points): 9 s on 16 vCPUs (AMD EPYC).", "r²SCAN relaxation (7 atoms, 200 k-points, 5 steps): 10 s on 16 vCPUs (AMD EPYC).", "r²SCAN single point with band energies (7 atoms, 240 k-points, bands at 290 k-points): 13 s on 16 vCPUs (AMD EPYC).", "Together these used 12 vCPU-minutes."]}}